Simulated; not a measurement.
{"title": "A matched pair for the selective deposition of Mo: Mo(NMe₂)₄, with AcOH as the inhibitor, on Mo(110) and on Si₃N₄", "precursor": "Mo(NMe₂)₄ [tetrakis(dimethylamido)molybdenum]", "inhibitor": "AcOH [acetic acid]", "co-reactant": "H₂ [hydrogen]", "series": ["Selective deposition: each precursor, after AcOH [acetic acid], on two surfaces. The first is bare Mo(110), and the second is amorphous Si₃N₄ with 4.3 NH₂ and 4.3 NH per nm²", "Selective deposition: Mo(NMe₂)₄ [tetrakis(dimethylamido)molybdenum], after each inhibitor, on two surfaces. The first is bare Mo(110), and the second is amorphous Si₃N₄ with 4.3 NH₂ and 4.3 NH per nm²"], "method": "Plane-wave PAW DFT, on periodic slabs. Learned potentials quenched any glass and proposed the poses and paths, and r²SCAN+rVV10 refined the lowest, so it gives the structures, bond lengths and charges. The other functionals' energies are single points on those structures, with hybrids only where the slab has a gap. A lower pose or path may exist, and only a few sorts of first reaction were searched. On a layer those were up to three sorts at what is left of the surface, and one attack on the inhibitor.", "known_errors": "Such calculations failed our test of whether they predict a measured selectivity. A kinetic rule, which we fixed beforehand, turned their energies into a call of growth on one surface, on the other, or with no selectivity. It was right for 22 of 50 published cases (44%), where always saying “no selectivity” is right for 25. Of the 25 selective cases it got 6 and had 3 backwards, and it called 9 of the other 25 selective. Where all the functionals agreed it was right for 19 of 38. On 24 further cases it got 11, as does that same guess. This tests the slabs, the energies and that rule together, and says nothing of any one energy's accuracy. The simpler comparisons of rates that are given here weren't tested themselves, and neither they nor the methods' agreement should be read as a forecast of whether or where a film grows. Each surface is one small, ideal patch, which is taken to stay as it is. A rate is that of the most reactive site that was found, however scarce, so a face with few such sites can seem as reactive as one with many. Steps, grain boundaries, dirt, later reactions, the precursor's decomposition in the gas and the growth of nuclei are left out, so a ratio of first steps' rates isn't a film's selectivity. This method's transition states missed our check against measurements: r²SCAN+rVV10 put 18 of 19, mostly of small molecules on silicon and metals, lower against the gas than experiments do, and was off by 0.38 eV on average (76% of their mean size, or 3.7 decades in a rate at 250 °C), and rev-vdW-DF2 by 0.30 eV (59%). A second check judged r²SCAN+rVV10's mean errors by pass marks that we fixed beforehand. Its measurements are mostly of small molecules, and its desorptions mostly of weakly bound ones, near 200 K. The 55 free-energy barriers to desorption from metals were 22% off, mostly too high, which passes, but is no better than guessing one value for all (rev-vdW-DF2 was 30% off, mostly too low, and misses). Without Au and Ag r²SCAN+rVV10's error is 32%, which would miss. The 31 on bare oxides and graphite were 18% off, which passes (rev-vdW-DF2 was 29% off, and misses). The 20 prefactors of desorption were 1.5 decades off, mostly too high, which only just passes, but is no better than guessing one value for all. The 16 free-energy barriers to a first reaction on metals were 26% off, mostly too low, which misses (rev-vdW-DF2 was 26% off, mostly too low, and misses). The 14 free-energy barriers to a layer's decomposition on metals were 51% off, mostly too high, which misses, and is no better than guessing one value for all (rev-vdW-DF2 was 50% off, and misses). The worst was four times too high, in a perfect layer that left its fragments no free site, and 3 more layers gave no value. The 10 chances that a precursor reacts at a collision were 4.2 decades off, too high in 8, which misses, and is no better than guessing one value for all (rev-vdW-DF2 was 4.0 decades off, too high in 8, and misses). About half of those references are our estimates from the dose that saturates a face, whereas the calculation is for its best site. The 12 chances that H₂ or CH₄ reacts at a collision with a metal were 1.6 decades off, too high in 12, which passes (rev-vdW-DF2 was 1.0 decades off, too high in 10, and passes). The 43 full layers' densities were 27% off, which misses. On metals the outcome was right for 42 of 43 molecules that react on heating, and 18 of 27 that leave whole, which misses. Another 5 of its slowest cases hadn't ended. No rate was checked for a precursor of Mo, Ru or Hf, on a native oxide, or for any precursor on a layer. The Si₃N₄ slab isn't in its lowest form. The values here count from the slab as it was prepared, unless they say otherwise.", "definitions": "Energies are electronic ones, in eV, with no zero-point term. A binding energy, a top and a reaction energy count from the surface and the molecule apart, and are negative where they lie lower. A reaction's top is its highest saddle, or what stands in for one, and its products may lie higher still. Its barrier is that top above the whole molecule's bound state, as it's given. No barrier was searched between that state and the gas or a path's start, so the desorption barrier is taken as the binding's size. A reaction's values are those of the site where its path was followed, and its product may lie lower at another. A table of the fastest reaction's rates takes each method's own fastest at each temperature. But on a layer each reaction's way in from the gas was followed too, and gives the top where it's the harder step. A layer's loss counts from the intact layer, with any co-reactant apart. It's that of one of the better-held molecules, so a weaker one may go sooner, and the last ones later. A method that has no value for it is given r²SCAN+rVV10's in the fates. Those and the uptakes are a freshly dosed layer's, before any co-reactant. A star marks what is bound to the surface, and ·H a molecule or ligand that has taken up a hydrogen.", "rates": {"about": "Rates are by transition-state theory, from each named method's energies on r²SCAN+rVV10's structures, with a value for each temperature. The spread is the range of the methods' logarithms. rev-vdW-DF2 and optB88-vdW are close kin, so their agreement shows little. Gases are ideal, with their translation, rigid rotation, symmetry number and spin. Calculated vibrations are r²SCAN+rVV10's harmonic ones, of the whole molecule and of the surface's light atoms that it engages. A small imaginary one counts as real, and any under 50 cm⁻¹ is raised to that. Estimated vibrations come from a rule of ours, which turns a gas's rigid motions into soft vibrations and is fitted to calculated ones, so their prefactors are only typical ones. On 919 calculated states, most of them outside that fit, it misses the free energy's thermal part by 12% on average (about 13-fold in a rate at 280 °C), and by far more with bulky ligands, so it's shifted to match a like calculated state where there is one. For a bulky precursor that is bonded or reacting on an insulator's layer, that shift instead comes from fits of ours to how tightly its structure is held, made on about 4,000 calculated states. With each face left out in turn, they miss those states' thermal part by 5% on average (about threefold in a rate at 250 °C). They're less sure in the most crowded states, and at a top that is no saddle. On a conductor's layer the same fits are used, and are less sure, since they were made on insulators. They're corrected there by half of their mean miss on the clean face, for that precursor or else for others. Every site is taken to cover 0.2 nm², to match the calculated one, to ignore its neighbours and to trap each molecule that strikes it while it's empty. Desorption follows from that by detailed balance. “At once” marks a constant over kT/h, about 10¹³ s⁻¹, where this theory fails and no spread is given. A reaction's rate is how fast an unreacted site is converted for good, if that were its only reaction. A product can fall back until its by-product leaves, or until a further step uses it up, which is assumed to take a second. Only the time that a site spends unreacted is counted, so a rate can exceed that step's. A layer's group that leaves as a molecule counts as lost only once it's in the gas. An H atom that splits off an arriving molecule on a metal is assumed not to return. The rate includes the wait for a molecule, so it can't exceed the collisions, and methods that all reach that limit may still differ on the barrier. Tunnelling, other conformers and a weakly bound molecule's free gliding are left out, so the spread isn't the whole error. These are single steps on an ideal face, and not rates of growth.", "celsius": [150, 250, 350], "pressures_Pa": {"precursor": 10, "inhibitor": 100, "co-reactant": 100}}, "surfaces": {"Mo(110)": {"is": "bare Mo(110)", "work_function_eV": {"r²SCAN+rVV10": 4.74}}, "Si₃N₄": {"is": "amorphous Si₃N₄ with 4.3 NH₂ and 4.3 NH per nm²", "note": "This is one patch of 1.2 nm² of one glass, whose sites differ from each other and from other patches'. Its top has tetrahedra that share an edge, which may be unusually reactive.", "its_form_here": "These are the values of another form of the surface, 0.02 eV below the prepared one in r²SCAN+rVV10, to which it relaxed once a molecule was taken off.", "slab's_band_edges_from_the_vacuum_eV": {"r²SCAN+rVV10": {"highest_filled": -4.76, "lowest_empty": -0.85}, "HSE06-D3(BJ)": {"highest_filled": -5.39, "lowest_empty": -0.79}}}}, "precursor_on_the_clean_surfaces": {"Mo(110)": {"cell": "1.12 nm², 64 atoms before the gas, 3×3 k-points and 510 eV", "doubts": ["Some of these results are doubtful; see the notes after them."], "whole_molecule": {"held_by": "4 bonds between its Mo and the face's Mo and 3 bonds between its N and the face's Mo", "shortest_distances_Å": {"its Mo to the face's Mo": 2.58, "its N to the face's Mo": 2.17}, "its_most_stretched_bond": "Mo–N, by 21%", "bader_charge_of_the_bound_molecule_e": -1.09, "binding_energy_eV": {"r²SCAN+rVV10": -4.32, "rev-vdW-DF2": -3.89, "optB88-vdW": -3.87, "spread": "0.45 eV (10%)"}, "vibrations": "calculated", "desorption": {"log10_prefactor_per_second_at_250_C": 22.2, "log10_rate_constant_per_second": {"r²SCAN+rVV10": [-28.9, -19.1, -12.5], "rev-vdW-DF2": [-23.8, -15.0, -9.1], "optB88-vdW": [-23.6, -14.8, -8.9], "spread": [5.3, 4.3, 3.6]}}}, "fastest_reaction_by_r²SCAN+rVV10_at_250_C": {"equation": "Mo(NMe₂)₄ → C₈H₂₃MoN₄* + H*, by C–H scission", "doubts": ["Some of these results are doubtful; see the notes after them."], "sort": "scission of one of its C–H bonds", "lengths_at_its_top_Å": {"C–H, parting": 1.52}, "bader_charge_of_the_gas's_atoms_at_its_end_e": -1.89, "barrier_eV": {"r²SCAN+rVV10": 0.38, "rev-vdW-DF2": 0.35, "optB88-vdW": 0.45, "spread": "0.10 eV (26%)"}, "top_eV": {"r²SCAN+rVV10": -3.94, "rev-vdW-DF2": -3.54, "optB88-vdW": -3.42, "spread": "0.52 eV (13%)"}, "reaction_energy_eV": {"r²SCAN+rVV10": -5.67, "rev-vdW-DF2": -5.12, "optB88-vdW": -4.99, "spread": "0.68 eV (12%)"}, "vibrations": "calculated and estimated", "log10_prefactor_per_second_at_250_C": 13.0, "notes_on_the_results": {"doubts": ["Its reaction energy is that of a lower form of the product, to which no way was calculated."]}}, "log10_rate_of_the_fastest_reaction_per_site_per_second": {"r²SCAN+rVV10": [4.2], "rev-vdW-DF2": [4.2], "optB88-vdW": [4.2]}, "other_reactions": [{"equation": "Mo(NMe₂)₄ → Mo(NMe₂)₃* + NMe₂*", "doubts": ["Some of these results are doubtful; see the notes after them."], "r²SCAN+rVV10": {"reaction_energy_eV": -5.16}, "notes_on_the_results": {"doubts": ["One of its bonds parts where no saddle was located, so its saddle is that of another stage."]}}], "notes_on_the_results": {"doubts": ["The bound molecule has a bond far longer than in the gas (Mo–N, by 21%), so it's only loosely called whole."]}}, "Si₃N₄": {"cell": "1.16 nm², 105 atoms before the gas, 1×1 k-points and 510 eV", "doubts": ["Some of these results are doubtful; see the notes after them."], "whole_molecule": {"held_by": "no bond or hydrogen bond, going by distances", "shortest_distances_Å": {"its H to the face's H": 2.0}, "bader_charge_of_the_bound_molecule_e": -0.01, "binding_energy_eV": {"r²SCAN+rVV10": -0.83, "rev-vdW-DF2": -0.71, "optB88-vdW": -1.03, "HSE06-D3(BJ)": -0.99, "ωB97M-V": -0.95, "spread": "0.32 eV (39%)"}, "vibrations": "calculated", "desorption": {"log10_prefactor_per_second_at_250_C": 18.6, "log10_rate_constant_per_second": {"r²SCAN+rVV10": [9.9, 11.6, 12.7], "rev-vdW-DF2": [11.4, 12.8, "at once"], "optB88-vdW": [7.5, 9.7, 11.1], "HSE06-D3(BJ)": [8.0, 10.1, 11.4], "ωB97M-V": [8.5, 10.4, 11.7], "spread": [3.9, 3.1, null]}}}, "fastest_reaction_by_r²SCAN+rVV10_at_250_C": {"equation": "N–H* + Mo(NMe₂)₄ → N–Mo(NMe₂)₃* + HNMe₂", "doubts": ["Some of these results are doubtful; see the notes after them."], "sort": "exchange of its NMe₂ with the face's N–H", "lengths_at_its_top_Å": {"N–H, parting": 1.35, "H–N, forming": 1.24, "Mo–N, forming": 2.47}, "barrier_eV": {"r²SCAN+rVV10": 0.71, "rev-vdW-DF2": 0.74, "optB88-vdW": 0.75, "HSE06-D3(BJ)": 0.79, "ωB97M-V": 0.79, "spread": "0.08 eV (11%)"}, "top_eV": {"r²SCAN+rVV10": -0.12, "rev-vdW-DF2": 0.03, "optB88-vdW": -0.28, "HSE06-D3(BJ)": -0.2, "ωB97M-V": -0.16, "spread": "0.31 eV (258%)"}, "reaction_energy_with_the_by_product_in_the_gas_eV": {"r²SCAN+rVV10": -0.39, "rev-vdW-DF2": -0.31, "optB88-vdW": -0.54, "HSE06-D3(BJ)": -0.61, "ωB97M-V": -0.53, "spread": "0.30 eV (77%)"}, "desorption_barrier_of_the_by_product_eV": {"r²SCAN+rVV10": 0.31, "rev-vdW-DF2": -0.13, "optB88-vdW": 0.04, "HSE06-D3(BJ)": 0.13, "ωB97M-V": 0.17, "spread": "0.44 eV (142%)"}, "vibrations": "calculated", "log10_prefactor_per_second_at_250_C": 11.9, "notes_on_the_results": {"doubts": ["The total spin changes on its way, and that crossing wasn't calculated."]}}, "log10_rate_of_the_fastest_reaction_per_site_per_second": {"r²SCAN+rVV10": [-1.3, -1.6, -1.8], "rev-vdW-DF2": [-3.1, -3.0, -3.0], "optB88-vdW": [0.6, -0.1, -0.5], "HSE06-D3(BJ)": [-0.4, -0.9, -1.1], "ωB97M-V": [-0.8, -1.2, -1.4], "spread": [3.7, 2.9, 2.5]}, "other_reactions": [{"equation": "Mo(NMe₂)₄ → MoC₈H₂₄N₄*, with new covalent bonds, with further changes of bonds", "r²SCAN+rVV10": {"reaction_energy_eV": -1.34}, "notes_on_the_results": {"doubts": ["Bonds other than its own changed too, and the energies include that."]}}], "notes_on_the_results": {"doubts": ["D3's coefficients for Mo switch near these structures, by a step of about 0.11 eV for each such atom, so HSE06-D3(BJ)'s values are less sure."]}}}, "inhibitor_on_the_clean_surfaces": {"Mo(110)": {"cell": "1.12 nm², 64 atoms before the gas, 3×3 k-points and 540 eV", "doubts": ["Some of these results are doubtful; see the notes after them."], "whole_molecule": {"held_by": "1 bond between its C and the face's Mo and 4 bonds between its O and the face's Mo", "shortest_distances_Å": {"its C to the face's Mo": 2.16, "its O to the face's Mo": 2.13}, "its_most_stretched_bond": "C–O, by 20%", "bader_charge_of_the_bound_molecule_e": -1.01, "binding_energy_eV": {"r²SCAN+rVV10": -1.94, "rev-vdW-DF2": -1.69, "optB88-vdW": -1.72, "spread": "0.25 eV (13%)"}, "vibrations": "calculated", "desorption": {"log10_prefactor_per_second_at_250_C": 18.7, "log10_rate_constant_per_second": {"r²SCAN+rVV10": [-4.0, 0.3, 3.3], "rev-vdW-DF2": [-1.0, 2.8, 5.3], "optB88-vdW": [-1.4, 2.5, 5.1], "spread": [3.0, 2.5, 2.0]}}}, "fastest_reaction_by_r²SCAN+rVV10_at_250_C": {"equation": "AcOH → C₂H₃O* + O* + H*, in which further bonds part too", "sort": "scission of its O–H bond", "lengths_at_its_top_Å": {"O–H, parting": 1.26}, "bader_charge_of_the_gas's_atoms_at_its_end_e": -2.68, "barrier_eV": {"r²SCAN+rVV10": 0.53, "rev-vdW-DF2": 0.48, "optB88-vdW": 0.53, "spread": "0.05 eV (9%)"}, "top_eV": {"r²SCAN+rVV10": -1.41, "rev-vdW-DF2": -1.21, "optB88-vdW": -1.19, "spread": "0.22 eV (16%)"}, "vibrations": "calculated", "log10_prefactor_per_second_at_250_C": 13.1, "notes_on_the_results": {"doubts": ["Bonds other than its own changed too, and the energies include that."]}}, "log10_rate_of_the_fastest_reaction_per_site_per_second": {"r²SCAN+rVV10": [5.5, 5.5, 5.4], "rev-vdW-DF2": [5.5, 5.5, 5.4], "optB88-vdW": [5.5, 5.5, 5.4], "spread": [0.0, 0.0, 0.0]}, "other_reactions": [{"equation": "AcOH → C₂H₃O₂* + H*, by C–H scission", "doubts": ["Some of these results are doubtful; see the notes after them."], "notes_on_the_results": {"doubts": ["Its reaction energy is that of a lower form of the product, to which no way was calculated."]}}], "notes_on_the_results": {"doubts": ["The bound molecule has a bond far longer than in the gas (C–O, by 20%), so it's only loosely called whole."]}}, "Si₃N₄": {"cell": "1.16 nm², 105 atoms before the gas, 1×1 k-points and 540 eV", "whole_molecule": {"held_by": "1 hydrogen bond between its H and the face's N and 2 hydrogen bonds between its O and the face's H", "shortest_distances_Å": {"its H to the face's N": 1.56, "its O to the face's H": 1.89}, "its_most_stretched_bond": "O–H, by 8%", "bader_charge_of_the_bound_molecule_e": -0.1, "binding_energy_eV": {"r²SCAN+rVV10": -1.02, "rev-vdW-DF2": -0.93, "optB88-vdW": -1.04, "HSE06-D3(BJ)": -1.05, "ωB97M-V": -0.95, "spread": "0.12 eV (12%)"}, "vibrations": "calculated", "desorption": {"log10_prefactor_per_second_at_250_C": 18.2, "log10_rate_constant_per_second": {"r²SCAN+rVV10": [6.9, 9.0, 10.5], "rev-vdW-DF2": [7.9, 9.9, 11.2], "optB88-vdW": [6.6, 8.9, 10.3], "HSE06-D3(BJ)": [6.5, 8.8, 10.3], "ωB97M-V": [7.8, 9.8, 11.1], "spread": [1.4, 1.1, 0.9]}}}, "fastest_reaction_by_r²SCAN+rVV10_at_250_C": {"equation": "NH₂* + AcOH → OAc* + NH₃", "doubts": ["Some of these results are doubtful; see the notes after them."], "sort": "condensation of its O–H with the face's N–H group", "lengths_at_its_top_Å": {"O–H, parting": 1.55, "H–N, forming": 1.07, "Si–O, forming": 2.17}, "barrier_eV": {"r²SCAN+rVV10": 0.77, "rev-vdW-DF2": 0.81, "optB88-vdW": 0.78, "HSE06-D3(BJ)": 0.86, "ωB97M-V": 0.78, "spread": "0.09 eV (12%)"}, "top_eV": {"r²SCAN+rVV10": -0.25, "rev-vdW-DF2": -0.13, "optB88-vdW": -0.26, "ωB97M-V": -0.16}, "reaction_energy_with_the_by_product_in_the_gas_eV": {"r²SCAN+rVV10": -0.68, "rev-vdW-DF2": -0.58, "optB88-vdW": -0.68, "HSE06-D3(BJ)": -0.63, "ωB97M-V": -0.69, "spread": "0.11 eV (16%)"}, "desorption_barrier_of_the_by_product_eV": {"r²SCAN+rVV10": 0.33, "rev-vdW-DF2": 0.28, "optB88-vdW": 0.34, "HSE06-D3(BJ)": 0.29, "ωB97M-V": 0.34, "spread": "0.06 eV (18%)"}, "vibrations": "calculated and estimated", "log10_prefactor_per_second_at_250_C": 13.3, "notes_on_the_results": {"doubts": ["Its top has no imaginary vibration among the atoms that were moved, so it's very flat, or needs more of the face to move."]}}, "log10_rate_of_the_fastest_reaction_per_site_per_second": {"r²SCAN+rVV10": [2.4, 2.0, 1.7], "rev-vdW-DF2": [0.9, 0.8, 0.7], "optB88-vdW": [2.4, 2.0, 1.8], "HSE06-D3(BJ)": [1.6, 1.4, 1.2], "ωB97M-V": [1.6, 1.1, 1.0], "spread": [1.5, 1.2, 1.1]}, "other_reactions": [{"equation": "AcOH → OAc* + H*, by O–H scission, opening one of the face's Si–N bonds", "notes_on_the_results": {"doubts": ["At 250 °C its product mostly falls back."]}}]}}, "inhibitor_layers": {"Mo(110)": {"form": "a layer of C₂H₃O and O from AcOH, held by C–Mo and O–Mo bonds (AcOH → C₂H₃O* + O* + ½ H₂)", "doubts": ["Some of these results are doubtful; see the notes after them."], "molecules_in_the_cell": 6, "molecules_per_nm2": 3.9, "height_Å": 3.7, "bonds_to_the_face_of_its_largest_fragment": {"C–Mo": {"for_each_molecule": 2.8, "mean_Å": 2.27}, "O–Mo": {"for_each_molecule": 2.7, "mean_Å": 2.21}}, "share_of_the_face_hidden_from_above": 0.85, "widest_opening_from_above_Å": 1.7, "widest_opening_with_one_missing_Å": 2.7, "energy_of_adding_the_first_eV": {"r²SCAN+rVV10": -3.98, "rev-vdW-DF2": -3.7, "optB88-vdW": -3.73, "spread": "0.28 eV (7%)"}, "loss_by_heat": {"equation": "C₂H₃O* → CH₃* + CO*", "doubts": ["An acid's layer on a metal may also decompose by C–O or C–H scission, which wasn't searched, and so may go far sooner than this.", "Some of these results are doubtful; see the notes after them."], "vibrations": "calculated and estimated", "notes_on_the_results": {"doubts": ["By r²SCAN+rVV10 at 250 °C its product mostly falls back, so its rate of crossing is an upper limit on its decomposing by this path.", "In C₂H₃O* → CH₃* + CO* nothing was followed to the gas. Its products lie where the path ended, which may be far above their lowest places. So the molecule may decompose nearly as fast as it crosses that top."]}}, "loss_by_H₂": {"equation": "C₂H₃O* + H₂ → C₂H₄O + H*", "doubts": ["Some of these results are doubtful; see the notes after them."], "note": "In r²SCAN+rVV10 its top is crossed far faster than this, and the rate is set by the escape of what leaves.", "vibrations": "calculated", "notes_on_the_results": {"doubts": ["The layer is crowded, in that its weakest molecule gains 1.1 eV less than a lone one in r²SCAN+rVV10. Any one molecule's loss can relieve that, so a fast loss may only thin the layer."]}}, "notes_on_the_results": {"doubts": ["A lone molecule's first product reacted further as DFT relaxed it, and the layer is of what it became. In a crowded layer that might not happen."]}}, "Si₃N₄": {"form": "a layer of C₂H₃O₂ from AcOH, held by O–Si bonds, in place of some of the face's NH₂ (AcOH + NH₂* → C₂H₃O₂* + NH₃)", "molecules_in_the_cell": 5, "molecules_per_nm2": 4.3, "height_Å": 2.9, "bonds_to_the_face": {"O–Si": {"for_each_molecule": 1.0, "mean_Å": 1.67}}, "hydrogen_bonds": {"the face's N–H to its O": {"for_each_molecule": 0.6, "mean_Å": 2.16}}, "share_of_the_face_hidden_from_above": 0.73, "widest_opening_from_above_Å": 3.4, "widest_opening_with_one_missing_Å": 3.4, "face's_protons_left_in_the_cell": {"N–H": 5}, "energy_of_adding_the_first_eV": {"r²SCAN+rVV10": -0.74, "rev-vdW-DF2": -0.68, "optB88-vdW": -0.79, "HSE06-D3(BJ)": -0.7, "ωB97M-V": -0.77, "spread": "0.11 eV (15%)"}, "loss_by_heat": {"equation": "C₂H₃O₂* + H* → AcOH", "doubts": ["Some of these results are doubtful; see the notes after them."], "note": "In r²SCAN+rVV10 its top is crossed far faster than this, and the rate is set by the escape of what leaves.", "reaction_energy_with_the_by_product_adsorbed_eV": {"r²SCAN+rVV10": 1.95, "rev-vdW-DF2": 1.85, "optB88-vdW": 1.94, "HSE06-D3(BJ)": 1.97, "ωB97M-V": 2.05, "spread": "0.20 eV (10%)"}, "reaction_energy_with_the_by_product_in_the_gas_eV": {"r²SCAN+rVV10": 4.13, "rev-vdW-DF2": 3.84, "optB88-vdW": 4.05, "HSE06-D3(BJ)": 4.16, "ωB97M-V": 4.24, "spread": "0.40 eV (10%)"}, "vibrations": "calculated", "notes_on_the_results": {"doubts": ["One of its bonds parts where no saddle was located, so its saddle is that of another stage.", "Its saddle is very loose, or another motion's.", "The layer is crowded, in that its weakest molecule gains 0.3 eV less than a lone one in r²SCAN+rVV10. Any one molecule's loss can relieve that, so a fast loss may only thin the layer."]}}, "loss_by_H₂": {"equation": "C₂H₃O₂* + H₂ → AcOH + H*", "doubts": ["Some of these results are doubtful; see the notes after them."], "vibrations": "calculated", "notes_on_the_results": {"doubts": ["The layer is crowded, in that its weakest molecule gains 0.3 eV less than a lone one in r²SCAN+rVV10. Any one molecule's loss can relieve that, so a fast loss may only thin the layer."]}}}}, "precursor_on_a_full_layer": {"Mo(110)": {"note": "These take the layer as given, though r²SCAN+rVV10 doesn't show it to stay at 250 or 350 °C.", "cell": "1.54 nm², with 130 atoms in the slab and its layer, 2×2 k-points and a cutoff of 540 eV", "doubts": ["Some of these results are doubtful; see the notes after them."], "whole_molecule": {"held_by": "the charge that it has traded with the surface, with no bond or hydrogen bond, going by distances", "shortest_distances_Å": {"its H to an inhibitor's O": 2.21}, "height_of_its_Mo_above_the_undisturbed_layer's_highest_heavy_atom_Å": 2.8, "bader_charge_of_the_bound_molecule_e": 0.47, "binding_energy_eV": {"r²SCAN+rVV10": -1.21, "rev-vdW-DF2": -1.07, "optB88-vdW": -1.38, "spread": "0.31 eV (26%)"}, "vibrations": "estimated", "desorption": {"log10_prefactor_per_second_at_250_C": 18.6, "log10_rate_constant_per_second": {"r²SCAN+rVV10": [5.6, 8.1, 9.8], "rev-vdW-DF2": [7.2, 9.4, 10.9], "optB88-vdW": [3.5, 8.4]}}}, "fastest_reaction_by_r²SCAN+rVV10_at_250_C": {"equation": "Mo(NMe₂)₄ → C₈H₂₃MoN₄* + H*, by C–H scission", "doubts": ["Some of these results are doubtful; see the notes after them."], "sort": "scission of one of its C–H bonds", "lengths_at_its_top_Å": {"C–H, parting": 1.69}, "barrier_eV": {"r²SCAN+rVV10": 1.27, "rev-vdW-DF2": 1.29, "optB88-vdW": 1.27, "spread": "0.02 eV (2%)"}, "reaction_energy_eV": {"r²SCAN+rVV10": -0.53, "rev-vdW-DF2": -0.41, "optB88-vdW": -0.72, "spread": "0.31 eV (58%)"}, "vibrations": "estimated", "log10_prefactor_per_second_at_250_C": 12.9, "notes_on_the_results": {"doubts": ["By r²SCAN+rVV10 at 250 °C its H could return within a second, so its rate holds only if that H is carried off.", "Its saddle wasn't followed down to the reactants and the products.", "Its product has a MoC₈H₂₃N₄ with no bond to the face or the layer. Whether that would stay wasn't calculated."]}}, "notes_on_the_results": {"doubts": ["The bound precursor is partly or wholly an ion, with no bond to the face or the layer. Such ions repel, so this binding holds only for about one to a cell, and doesn't show that they would fill the sites. No hybrid checked that transfer of charge, which semilocal functionals tend to overstate."]}}, "Si₃N₄": {"cell": "1.16 nm², with 125 atoms in the slab and its layer, 1×1 k-points and a cutoff of 540 eV", "doubts": ["Some of these results are doubtful; see the notes after them."], "not_searched": ["The clean face's reaction Mo(NMe₂)₄ → MoC₈H₂₄N₄*, with new covalent bonds, with further changes of bonds wasn't searched here."], "whole_molecule": {"held_by": "no bond or hydrogen bond, going by distances", "shortest_distances_Å": {"its H to an inhibitor's O": 2.46}, "height_of_its_Mo_above_the_undisturbed_layer's_highest_heavy_atom_Å": 2.4, "bader_charge_of_the_bound_molecule_e": 0.02, "binding_energy_eV": {"r²SCAN+rVV10": -0.7, "rev-vdW-DF2": -0.6, "optB88-vdW": -0.94, "HSE06-D3(BJ)": -0.74, "spread": "0.34 eV (49%)"}, "vibrations": "estimated", "desorption": {"log10_prefactor_per_second_at_250_C": 18.6, "log10_rate_constant_per_second": {"r²SCAN+rVV10": [11.7, 13.0, "at once"], "rev-vdW-DF2": [12.8, "at once", "at once"], "optB88-vdW": [8.8, 10.7, 11.9], "HSE06-D3(BJ)": [11.2, 12.6, "at once"], "spread": [4.0, null, null]}}}, "fastest_reaction_by_r²SCAN+rVV10_at_250_C": {"equation": "N–H* + Mo(NMe₂)₄ → N–Mo(NMe₂)₃* + HNMe₂", "sort": "exchange of its NMe₂ with the face's N–H", "lengths_at_its_top_Å": {"N–H, parting": 1.28, "H–N, forming": 1.35, "Mo–N, forming": 3.53}, "barrier_eV": {"r²SCAN+rVV10": 1.86, "rev-vdW-DF2": 2.03, "optB88-vdW": 1.98, "HSE06-D3(BJ)": 2.19, "spread": "0.33 eV (18%)"}, "reaction_energy_with_the_by_product_in_the_gas_eV": {"r²SCAN+rVV10": 0.29, "rev-vdW-DF2": 0.71, "optB88-vdW": 0.38, "HSE06-D3(BJ)": 0.48, "spread": "0.42 eV (145%)"}, "vibrations": "estimated", "log10_prefactor_per_second_at_250_C": 10.1}, "other_reactions": [{"equation": "[C₂H₃O₂]* + Mo(NMe₂)₄ → NMe₂* + [C₂H₃O₂]Mo(NMe₂)₃, where the inhibitor's group is in square brackets", "doubts": ["Some of these results are doubtful; see the notes after them."], "r²SCAN+rVV10": {"reaction_energy_with_the_by_product_in_the_gas_eV": -0.13}, "notes_on_the_results": {"doubts": ["Its product is a lower form that another search met, perhaps at another place, and no path to that form was searched."]}}], "notes_on_the_results": {"doubts": ["D3's coefficients for Mo switch near these structures, by a step of about 0.13 eV for each such atom, so HSE06-D3(BJ)'s values are less sure."]}}}, "precursor_on_a_layer_with_one_molecule_missing": {"Mo(110)": {"note": "These take the layer as given, though r²SCAN+rVV10 doesn't show it to stay at 250 or 350 °C.", "cell": "1.54 nm², with 123 atoms in the slab and its layer, 2×2 k-points and a cutoff of 540 eV", "doubts": ["Some of these results are doubtful; see the notes after them."], "not_searched": ["No further reaction was searched, since in the learned potential the precursor reacts freely with the face itself."], "whole_molecule": {"held_by": "the charge that it has traded with the surface, with no bond or hydrogen bond, going by distances", "shortest_distances_Å": {"its H to the face's Mo": 3.1}, "height_of_its_Mo_above_the_undisturbed_layer's_highest_heavy_atom_Å": 2.3, "bader_charge_of_the_bound_molecule_e": 0.52, "binding_energy_eV": {"r²SCAN+rVV10": -1.62, "rev-vdW-DF2": -1.44, "optB88-vdW": -1.76, "spread": "0.32 eV (20%)"}, "vibrations": "estimated", "desorption": {"log10_prefactor_per_second_at_250_C": 18.6, "log10_rate_constant_per_second": {"rev-vdW-DF2": [2.8, 5.8, 7.9], "optB88-vdW": [-1.1, 2.7, 5.3]}}}, "fastest_reaction_by_r²SCAN+rVV10_at_250_C": {"equation": "Mo(NMe₂)₄ → Mo(NMe₂)₃* + NMe₂*", "doubts": ["Some of these results are doubtful; see the notes after them."], "sort": "scission of its Mo–NMe₂ bond", "lengths_at_its_top_Å": {"Mo–N, parting": 2.84}, "barrier_eV": {"rev-vdW-DF2": 0.46, "optB88-vdW": 0.42}, "top_eV": {"r²SCAN+rVV10": -1.44, "rev-vdW-DF2": -0.98, "optB88-vdW": -1.35, "spread": "0.46 eV (32%)"}, "reaction_energy_eV": {"r²SCAN+rVV10": -2.03, "rev-vdW-DF2": -1.64, "optB88-vdW": -1.95, "spread": "0.39 eV (19%)"}, "vibrations": "estimated", "log10_prefactor_per_second_at_250_C": 8.5, "notes_on_the_results": {"doubts": ["By r²SCAN+rVV10 at 250 °C its product mostly falls back, so its rate rests on the assumed further step, and would be higher if that is quicker, as when its parts move apart on the metal or one of them desorbs."]}}, "note_on_the_rates": "They take the molecule to wait as the bound ion, whose coverage isn't known. An empty site's rate, which is an upper limit, has a log10 of 1.2 at 250 °C in r²SCAN+rVV10.", "log10_rate_of_the_fastest_reaction_per_site_per_second": {"r²SCAN+rVV10": [2.4, 0.9, -1.9], "rev-vdW-DF2": [-0.1, -2.5, -5.1], "optB88-vdW": [-0.2, -0.9, -2.6], "spread": [2.6, 3.4, 3.2]}, "notes_on_the_results": {"doubts": ["The bound precursor is partly or wholly an ion, with no bond to the face or the layer. Such ions repel, so this binding holds only for about one to a cell, and doesn't show that they would fill the sites. No hybrid checked that transfer of charge, which semilocal functionals tend to overstate."]}}, "Si₃N₄": {"cell": "1.16 nm², with 121 atoms in the slab and its layer, 1×1 k-points and a cutoff of 540 eV", "doubts": ["Some of these results are doubtful; see the notes after them."], "not_searched": ["The clean face's reaction Mo(NMe₂)₄ → MoC₈H₂₄N₄*, with new covalent bonds, with further changes of bonds wasn't searched here."], "whole_molecule": {"held_by": "no bond or hydrogen bond, going by distances", "shortest_distances_Å": {"its N to an inhibitor's H": 2.49}, "height_of_its_Mo_above_the_undisturbed_layer's_highest_heavy_atom_Å": 1.9, "bader_charge_of_the_bound_molecule_e": 0.04, "binding_energy_eV": {"r²SCAN+rVV10": -0.81, "rev-vdW-DF2": -0.67, "optB88-vdW": -1.03, "HSE06-D3(BJ)": -0.85, "spread": "0.36 eV (44%)"}, "vibrations": "estimated", "desorption": {"log10_prefactor_per_second_at_250_C": 18.6, "log10_rate_constant_per_second": {"r²SCAN+rVV10": [10.3, 11.9, 13.0], "rev-vdW-DF2": [11.9, "at once", "at once"], "optB88-vdW": [7.7, 9.8, 11.2], "HSE06-D3(BJ)": [9.8, 11.5, 12.6], "spread": [4.2, null, null]}}}, "fastest_reaction_by_r²SCAN+rVV10_at_250_C": {"equation": "N–H* + Mo(NMe₂)₄ → N–Mo(NMe₂)₃* + HNMe₂", "sort": "exchange of its NMe₂ with the face's N–H", "lengths_at_its_top_Å": {"N–H, parting": 1.28, "H–N, forming": 1.37, "Mo–N, forming": 2.77}, "barrier_eV": {"r²SCAN+rVV10": 1.63, "rev-vdW-DF2": 1.76, "optB88-vdW": 1.68, "HSE06-D3(BJ)": 1.95, "spread": "0.32 eV (20%)"}, "top_eV": {"r²SCAN+rVV10": 0.83, "rev-vdW-DF2": 1.08, "optB88-vdW": 0.65, "HSE06-D3(BJ)": 1.1, "spread": "0.45 eV (54%)"}, "reaction_energy_with_the_by_product_in_the_gas_eV": {"r²SCAN+rVV10": -0.13, "rev-vdW-DF2": 0.02, "optB88-vdW": -0.3, "HSE06-D3(BJ)": -0.04, "spread": "0.32 eV (246%)"}, "desorption_barrier_of_the_by_product_eV": {"r²SCAN+rVV10": 0.27, "rev-vdW-DF2": -0.11, "optB88-vdW": 0.05, "HSE06-D3(BJ)": -0.07, "spread": "0.38 eV (141%)"}, "vibrations": "calculated and estimated", "log10_prefactor_per_second_at_250_C": 9.8}, "log10_rate_of_the_fastest_reaction_per_site_per_second": {"r²SCAN+rVV10": [-15.2, -13.3, -11.9], "rev-vdW-DF2": [-18.2, -15.7, -14.0], "optB88-vdW": [-13.2, -11.6, -10.5], "HSE06-D3(BJ)": [-18.5, -15.9, -14.1], "spread": [5.3, 4.3, 3.6]}, "other_reactions": [{"equation": "[C₂H₃O₂]* + Mo(NMe₂)₄ → NMe₂* + [C₂H₃O₂]Mo(NMe₂)₃, where the inhibitor's group is in square brackets", "doubts": ["Some of these results are doubtful; see the notes after them."], "r²SCAN+rVV10": {"reaction_energy_with_the_by_product_in_the_gas_eV": -0.42}, "notes_on_the_results": {"doubts": ["Its saddle wasn't followed down to the reactants and the products."]}}], "notes_on_the_results": {"doubts": ["D3's coefficients for Mo switch near these structures, by a step of about 0.13 eV for each such atom, so HSE06-D3(BJ)'s values are less sure."]}}}}